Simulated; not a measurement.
{"formula": "Y5Ir2In4", "space_group": "Pbam", "property": "Bader charges", "method": {"name": "r²SCAN, with Bader's analysis of the density", "program": "our DFT code", "known_error": "In our tests on over 100 crystals, our DFT code's and VASP's mean charges of an element differed by 0.01 e in the median, and by about 0.3 e at most, in perchlorates, where our DFT code's match a calculation with all the electrons."}, "notes": ["Sites are numbered by element in the order of the structure's list, and are given only where an element's atoms differ by 0.05 e or more.", "A Bader charge is not an oxidation state: in a salt it's usually smaller, and in an alloy it also counts how the atoms share the space.", "Our own script averages the atoms' charges, and gives any maximum of the density on a bond between two like atoms of a non-metal or metalloid to those atoms.", "Electrons between the atoms, as in an electride, count as an atom's unless the density has a maximum there.", "The values leave out spin–orbit coupling."], "values": {"mean_charges_e": {"Y": 1.56, "Ir": -2.02, "In": -0.94}, "charges_of_unlike_sites_e": {"Y1": 1.42, "Y2": 1.52, "Y3": 1.67, "In1": -0.82, "In2": -1.05}, "mean_basin_volumes_Å3": {"Y": 16.7, "Ir": 28.6, "In": 31.2}}, "structure": {"cell": {"a": 8.046, "b": 18.148, "c": 3.638}, "sites": [["Y", "2a", 0, 0, 0], ["Y", "4g", 0.1132, 0.4117, 0], ["Y", "4g", 0.2398, 0.2219, 0], ["Ir", "4h", 0.0129, 0.3041, 0.5], ["In", "4h", 0.0728, 0.8505, 0.5], ["In", "4h", 0.2093, 0.5687, 0.5]], "relaxed_in": "r²SCAN", "starting_structure": "a calculated one from the Materials Cloud three-dimensional crystals database, as copied in the data set Massive Atomic Diversity"}, "ground_state": {"method": "r²SCAN", "program": "our DFT code", "energy_above_hull_meV_per_atom": 0, "magnetic_order": "none"}, "run_times": {"this_property": ["Our DFT code, r²SCAN single point with Bader charges (22 atoms, 180 k-points): 26 s on 16 vCPUs (AMD EPYC)."]}}